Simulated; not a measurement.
{"material": "amorphous Si₈₈La₁₂ oxynitride with 22% N", "family": "silicate, aluminate and oxynitride glasses", "design": {"Al": 0, "Mg": 0, "Sr": 0, "La": 12, "Y": 0, "Sc": 0, "Ta": 0, "Ti": 0, "nitrogen": 22}, "nominal_atomic_percent": {"Si": 32.03, "La": 4.37, "O": 49.61, "N": 13.99}, "method": "A learned potential (a NEP fitted to r²SCAN) cooled 16 melts of about 401 atoms from 4146 K at 7 K/ps in LAMMPS. Anions were kept from pairing in the melts, and any percentage of N in the name is of the anions. The densities and neighbours are the potential's, at 300 K, over the 16 that stayed amorphous. The mean coordination counts the anions around a cation, which lie within 3.2 Å of La and 2.1 Å of Si, or 0.1 Å more for nitrogen. The neighbours are counted in the same way. The rest are means over small cells, which the potential quenched faster. r²SCAN in the DFT code relaxed the atoms without spin, in a cell whose volume the potential had set, and HSE06 was run on the result. A gap lies between a cell's highest filled and lowest empty levels at Γ, so tail and defect states count. The formation energy is from the elements' crystals and O₂ and N₂ molecules, with no correction. The quench is many orders of magnitude faster than any real melt's, and the glass has no hydrogen or pores, so a deposited film may be denser or lighter. This composition may crystallise, unmix or lose nitrogen when it is really melted.", "check_against_measurements": {"summary": "This method's density was compared with 56 measurements on bulk silicate, aluminate and oxynitride glasses, of which 23 were new after the potential's last refit. It was 4% low on average and 11% low at worst, in the only glass with Ta, and a change between two glasses was off by 3.7% (root mean square). Only one glass had Ti, and every one with nitrogen also had Mg, Sr, Sc, Y or La. The number density is the same quantity over the known mean mass, so it has the same errors. No deposited film was compared, and nor was any gap, formation energy or coordination number.", "properties": {"density": {"bar": "met", "least_change_taken_as_resolved": "8%"}, "number density": {"bar": "met", "least_change_taken_as_resolved": "8%"}}}, "density_g_per_cm3": {"mean": 3.002, "standard_error": 0.01}, "atoms_per_nm3": {"mean": 72.383, "standard_error": 0.237}, "mean_coordination": {"mean": 4.319, "standard_error": 0.009}, "formation_energy_ev_per_atom": {"mean": -2.52, "standard_error": 0.007}, "r2scan_gap_ev": {"mean": 3.531, "standard_error": 0.173}, "hse06_gap_ev": {"mean": 4.681, "standard_error": 0.178}, "each_glass_density_g_per_cm3": [3.001, 3.021, 2.995, 3.006, 3.004, 3.002, 2.965, 2.997, 2.971, 2.991, 3.071, 2.96, 3.021, 2.931, 2.987, 3.107], "neighbours": {"La": {"O": {"number": 5.27, "distance_angstrom": 2.592}, "N": {"number": 1.338, "distance_angstrom": 2.63}}, "Si": {"O": {"number": 2.835, "distance_angstrom": 1.638}, "N": {"number": 1.171, "distance_angstrom": 1.728}}}, "small_cells": {"asked": 6, "relaxed": 6, "with_hse06": 6, "whose_relaxation_ended_early": 0, "with_crystalline_order": 0}, "run_times": ["a learned potential's quench at 7 K/ps in LAMMPS, 4 melts to a run, 4 runs (401 to 404 atoms): 4,142 to 4,609 s each on 4 vCPUs (AMD EPYC).", "a learned potential's quench of 6 small cells in LAMMPS (80 atoms): 329 s on 4 vCPUs (AMD EPYC).", "r²SCAN relaxation, 6 runs (80 to 82 atoms): 29 to 79 s each on 16 vCPUs (AMD EPYC, Intel Xeon).", "r²SCAN single point, 6 runs (80 to 82 atoms): 7 to 12 s each on 16 vCPUs (AMD EPYC, Intel Xeon).", "HSE06 single point, 6 runs (80 to 82 atoms): 14 to 28 s each on 16 vCPUs (AMD EPYC, Intel Xeon)."]}